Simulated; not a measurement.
{"formula": "SrCuTaS4", "space_group": "P2_1/m", "property": "relaxed structure and formation energy", "method": {"name": "r²SCAN+rVV10", "program": "dft"}, "notes": ["The values with spin–orbit coupling rest on a further run, with no atom moved. All the others leave it out.", "The hull is built from a list of measured and predicted phases of these elements, in the same method. Most of those were relaxed by a learned potential and then loosely by DFT, which in a few left the potential's cell as it was.", "In our tests the cohesive energies of 22 transition metals missed by 0.4 eV per atom on average, and a compound carries its elements' errors in proportion.", "A label such as S1 counts that element's sites, in the structure's order.", "Our list of phases has no other structure of this formula, so none was compared.", "r²SCAN+rVV10 puts Cu's and Ag's filled d levels too high, so such a compound's gap is typically 0.6 to 1.1 eV too narrow, and can close."], "structure": {"cell": {"a": 5.682, "b": 7.841, "c": 7.777, "beta": 100.26}, "sites": [["Sr", "2e", 0.1874, 0.25, 0.1058], ["Cu", "2e", 0.3026, 0.25, 0.6957], ["Ta", "2e", 0.7929, 0.25, 0.6958], ["S", "2e", 0.495, 0.25, 0.4595], ["S", "2e", 0.6158, 0.25, 0.937], ["S", "4f", 0.0515, 0.024, 0.7311]], "relaxed_in": "r²SCAN+rVV10", "before_relaxation": {"source": "a calculated one from the Alexandria database", "space_group": "P2_1/m", "cell": {"a": 5.691, "b": 8.937, "c": 7.701, "beta": 99.47}, "sites": [["Sr", "2e", 0.1356, 0.25, 0.1345], ["Cu", "2e", 0.2659, 0.25, 0.7222], ["Ta", "2e", 0.7567, 0.25, 0.7215], ["S", "2e", 0.4636, 0.25, 0.4818], ["S", "2e", 0.58, 0.25, 0.9692], ["S", "4f", 0.0128, 0.0491, 0.7463]]}}, "values": {"formation_energy_eV_per_atom": -1.261, "energy_above_hull_meV_per_atom": 105, "cohesive_energy_eV_per_atom": 5.08, "band_gap_eV": 2.15, "gap_is_direct": false, "least_direct_gap_eV": 2.18, "density_g_per_cm3": 4.48, "volume_Å3_per_atom": 24.36, "magnetic_order": "none", "formation_energy_with_spin_orbit_eV_per_atom": -1.259, "band_gap_with_spin_orbit_eV": 2.12, "least_direct_gap_with_spin_orbit_eV": 2.17, "dimensions_of_bonding": 3, "is_polar": false, "nearest_neighbours_Å": {"Ta–S": 2.27, "Cu–S": 2.3, "Sr–S": 2.95}, "neighbours": {"Sr": "7 S at 2.95 to 3.38 Å and 1 Cu at 3.37 Å", "Cu": "4 S (1 at 2.30, 2 at 2.32 and 1 at 2.35 Å) and 2 Ta at 2.79 and 2.90 Å [CuS₄ tetrahedron, angles 100 to 119°]", "Ta": "4 S (1 at 2.27, 1 at 2.28 and 2 at 2.29 Å) and 2 Cu at 2.79 and 2.90 Å [TaS₄ tetrahedron, angles 102 to 118°]", "S1": "1 Ta at 2.27 Å, 1 Cu at 2.30 Å (Ta–S–Cu 75°) and 1 Sr at 2.98 Å", "S2": "1 Ta at 2.28 Å, 1 Cu at 2.35 Å (Ta–S–Cu 74°) and 2 Sr at 2.96 and 3.28 Å", "S3": "1 Ta at 2.29 Å, 1 Cu at 2.32 Å (Ta–S–Cu 78°) and 2 Sr at 2.95 and 3.38 Å"}, "shortest_distances_of_other_pairs_Å": {"Sr–Ta": 3.56}, "lowest_mixture_of_other_formulas": [{"formula": "CuTaS3", "space_group": "Pnma", "share_of_atoms": 0.714, "formation_energy_eV_per_atom": -0.916, "structure_is_from": "the Materials Project"}, {"formula": "SrS", "space_group": "Fm-3m", "share_of_atoms": 0.286, "formation_energy_eV_per_atom": -2.489, "structure_is_from": "the Materials Project"}], "energy_above_that_mixture_meV_per_atom": 105}, "notes_on_the_results": {"notes": ["DFT reaches this structure both by itself and after a learned potential has taken the relaxation's first steps. No distortion of lower symmetry was looked for, except any that an order of spins or orbitals brings, so the crystal may be unstable against one.", "Through its 7 S, Sr shares faces with 1 Cu and 1 Ta, edges with 2 Sr, and corners with 2 Sr, 4 Cu and 4 Ta. Through its 4 S, Cu shares a face with 1 Sr, edges with 2 Ta, and corners with 4 Sr. Through its 4 S, Ta shares a face with 1 Sr, edges with 2 Cu, and corners with 4 Sr.", "The formation energy is relative to fcc Sr (ferromagnetic in r²SCAN+rVV10, unlike the real metal; the moments lower that metal by about 8 meV per Sr atom), fcc Cu, bcc Ta and orthorhombic S₈.", "No moments survive from a start with parallel spins.", "The band gap is indirect, from the zone-boundary point k = (0.5, 0, 0) to a point near k = (0.3, 0.04, −0.22). The least direct gap lies at the zone-boundary point k = (0.5, 0, 0). Here k is in the reciprocal axes of the conventional cell."], "on_the_method": {"known_error": "On compounds with a large volume per atom in our tests, it missed measured formation enthalpies by 0.06 eV per atom and volumes by 1.7% on average. Its competing phases and elements may have used any of our builds. Put on one zero, their energies agreed within 0.13 meV per atom in nine of ten, but about one magnetic run in fifty ended in another state."}}, "run_times": {"relaxation_and_ground_state": ["The learned potential PET-MAD, first guess at the structure, which DFT may not use (14 atoms): 24 s on 4 vCPUs (AMD EPYC).", "r²SCAN+rVV10 single point, 3 runs (14 atoms, 24 k-points): from 9 s to 20 s (spin-polarised) on 4 vCPUs (AMD EPYC), summing to 48 s.", "r²SCAN+rVV10 single point (14 atoms, 120 k-points): 9 s on 16 vCPUs (AMD EPYC).", "r²SCAN+rVV10 relaxation, 4 runs (14 atoms): from 6 s (36 k-points, 2 steps) to 18 s (24 k-points, 8 steps) on 16 vCPUs (AMD EPYC), summing to 44 s.", "r²SCAN+rVV10 single point with band energies, 3 runs (14 atoms, 36 k-points): from 8 s (bands at 24 k-points) to 12 s (bands at 75 k-points) on 16 vCPUs (AMD EPYC), summing to 30 s.", "r²SCAN+rVV10+SOC single point with band energies (14 atoms, 24 k-points, bands at 13 k-points): 13 s on 16 vCPUs (AMD EPYC).", "Together these used 30 vCPU-minutes."]}}